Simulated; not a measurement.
{"formula": "LuY5S6", "space_group": "C2/m", "property": "relaxed structure and formation energy", "method": {"name": "r²SCAN", "program": "dft", "known_error": "On compounds other than oxides and halides in our tests, it missed measured formation enthalpies by 0.06 eV per atom and volumes by 1.6% on average. Its competing phases and elements may have used any of our builds. Put on one zero, their energies agreed within 0.13 meV per atom in nine of ten, but about one magnetic run in fifty ended in another state."}, "notes": ["A learned potential took the relaxation's first steps, and DFT finished it. No distortion of lower symmetry was looked for, except any that an order of spins or orbitals brings, so the crystal may be unstable against one.", "The hull is built from a list of measured and predicted phases of these elements, in the same method. Most of those were relaxed by a learned potential and then loosely by DFT, which in a few left the potential's cell as it was.", "In our tests the cohesive energies of 22 transition metals missed by 0.4 eV per atom on average, and a compound carries its elements' errors in proportion.", "The states at the Fermi level are averaged over about 0.1 eV.", "A label such as Y1 counts that element's sites, in the structure's order.", "The formation energy is relative to hcp Lu (ferromagnetic in r²SCAN, unlike the real metal; the moments lower that metal by about 25 meV per Lu atom), hcp Y (ferromagnetic in r²SCAN, unlike the real metal; the moments lower that metal by about 40 meV per Y atom) and orthorhombic S₈.", "Our list of phases has no other structure of this formula, so none was compared."], "values": {"formation_energy_eV_per_atom": -2.231, "energy_above_hull_meV_per_atom": 0, "cohesive_energy_eV_per_atom": 5.79, "band_gap_eV": 0.0, "states_at_fermi_level_per_eV_per_atom": 0.43, "unenhanced_sommerfeld_coefficient_mJ_per_K2_per_mol_of_atoms": 1.01, "density_g_per_cm3": 5.4, "volume_Å3_per_atom": 20.79, "magnetic_order": "none", "dimensions_of_bonding": 3, "is_polar": false, "nearest_neighbours_Å": {"Lu–S": 2.7, "Y–S": 2.75}, "neighbours": {"Lu": "6 S (4 at 2.70 and 2 at 2.71 Å) [LuS₆ octahedron]", "Y1": "6 S (4 at 2.75 and 2 at 2.79 Å) [YS₆ octahedron]", "Y2": "6 S (4 at 2.75 and 2 at 2.77 Å) [YS₆ octahedron]", "Y3": "6 S (2 at 2.75 and 4 at 2.77 Å) [YS₆ octahedron]", "S1": "1 Lu at 2.71 Å and 5 Y (4 at 2.77 and 1 at 2.79 Å)", "S2": "1 Lu at 2.70 Å and 5 Y (4 at 2.75 and 1 at 2.77 Å)"}, "shortest_distances_of_other_pairs_Å": {"Y–Y": 3.85, "Lu–Y": 3.88}, "lowest_mixture_of_other_formulas": [{"formula": "YS", "space_group": "Fm-3m", "share_of_atoms": 0.667, "formation_energy_eV_per_atom": -2.264, "structure_is_from": "the Materials Project"}, {"formula": "LuYS2", "space_group": "R-3m", "share_of_atoms": 0.333, "formation_energy_eV_per_atom": -2.168, "structure_is_by_analogy": true}], "energy_above_that_mixture_meV_per_atom": 0}, "structure": {"cell": {"a": 6.736, "b": 11.666, "c": 6.734, "beta": 109.44}, "sites": [["Lu", "2a", 0, 0, 0], ["Y", "2d", 0, 0.5, 0.5], ["Y", "4g", 0, 0.3324, 0], ["Y", "4h", 0, 0.1699, 0.5], ["S", "4i", 0.2447, 0, 0.7523], ["S", "8j", 0.2456, 0.1633, 0.2458]], "relaxed_in": "r²SCAN", "before_relaxation": {"source": "a guess, made by putting other elements into another crystal's structure, and relaxing or resizing it with learned potentials", "space_group": "C2/m", "cell": {"a": 6.748, "b": 11.709, "c": 6.742, "beta": 109.6}, "sites": [["Lu", "2a", 0, 0, 0], ["Y", "2d", 0, 0.5, 0.5], ["Y", "4g", 0, 0.3336, 0], ["Y", "4h", 0, 0.1701, 0.5], ["S", "4i", 0.2437, 0, 0.7519], ["S", "8j", 0.245, 0.1634, 0.2453]]}}, "notes_on_the_results": {"notes": ["Through its 6 S, Lu shares edges with 12 Y, and corners with 6 Y. Through their 6 S, Y1 and Y3 each share edges with 2 Lu and 10 Y, and corners with 2 Lu and 4 Y (Y–S–Y 177 to 178°). Through its 6 S, Y2 shares edges with 3 Lu and 9 Y, and corners with 6 Y (Y–S–Y 177 to 178°).", "The relaxed crystal is itself among the listed phases, one built by analogy with a form of TmY₅S₆.", "No lower state came from starting with parallel spins."]}, "run_times": {"relaxation_and_ground_state": ["The learned potential PET-MAD, first guess at the structure, which DFT may not use (12 atoms): 8 s on 4 vCPUs (AMD EPYC).", "r²SCAN single point, 2 runs (12 atoms): 19 s (135 k-points, light settings) and 23 s (36 k-points, spin-polarised) on 4 vCPUs (Intel Xeon).", "r²SCAN single point, 3 runs (12 atoms): from 11 s (135 k-points, spin-polarised, light settings) to 16 s (360 k-points) on 16 vCPUs (Intel Xeon), summing to 38 s.", "r²SCAN relaxation, 2 runs (12 atoms, 4 steps): 13 s (180 k-points) and 30 s (360 k-points) on 16 vCPUs (Intel Xeon).", "r²SCAN single point with band energies (12 atoms, 192 k-points, bands at 269 k-points): 35 s on 16 vCPUs (Intel Xeon).", "Together these used 34 vCPU-minutes."]}}